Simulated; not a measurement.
{"step": "CNH2* → CNH* + H*", "face": "IrSi(011)", "about": "Part of a network of reactions for the thermal atomic layer deposition of IrSi on itself. The slab was cut from the crystal at rev-vdW-DF2's lattice (a = 5.556, b = 3.295, c = 6.265 Å), and is 7.4 Å thick, with its lowest 50% of atoms held and Si outermost. In rev-vdW-DF2 it had the lowest surface energy, by only 1 to 3%, of 38 endings of 9 low-index faces that aren't polar, each in its smallest cell, at chemical potentials midway between those of the film's equilibria with its two neighbouring solids. In rev-vdW-DF2's tests of this slab with Cl, CO and an adatom, a finer k-mesh than the energies' moved an energy of adsorption by up to 0.03 eV (1.6%), and more held layers by 0.07 eV (4.1%), where the percentages are of those energies' mean size.", "method": "Plane-wave PAW DFT in our DFT code. rev-vdW-DF2 made the structures and vibrations, from starts that learned potentials proposed, and r²SCAN+rVV10, optB88-vdW and RPBE are single points on those structures. optB88-vdW is close kin to rev-vdW-DF2, so their agreement shows little, and RPBE has no dispersion, so it binds large fragments too weakly. A star marks what is adsorbed. Each fragment is alone in its cell on a clean face, where a film that grows is crowded and rough. Energies are electronic, with no zero-point energy unless they say so. The slab is Ir48Si48, with its lowest 48 atoms held, in a cell of 1.57 nm² by 22.5 Å, with a dipole correction. Its k-mesh is 2×2 shifted for structures and 2×2 shifted for energies, which are extrapolated from a Gaussian smearing of 0.2 eV. Each energy had a search for lower electronic states. rev-vdW-DF2's also tested for a magnet, and the other methods have spin only where it found one. Wavenumbers are with the slab held still, so by the reduced mass the stretch of a bond to one of its atoms is too low, by up to about half where that atom is much the lighter. Reactants and products are each at their lowest found, and apart, from runs that aren't among those timed here. Atoms count as bonded within 1.22 times the sum of their covalent radii plus 0.1 Å, and hollows of different stacking aren't told apart.", "search": "The learned potential PET-MAD began 18 scans and 40 guesses with the bonds half made, and refined the lowest, which it also tried at 24 other places. Another learned potential climbed from 32 copies of the lowest tops. DFT tried 2 of the lowest paths, and a lower one may exist. Moves between sites and conformers are taken to be faster than the step. One calculator jumped between all these structures, which is the likely cause of any warning on its trajectory's energy.", "known_errors": ["Against 15 barriers of small molecules on Ru, Rh, Ir and NiAl, derived from measurements (three are those of functionals that match molecular beams, one of them RPBE), the mean absolute error was 0.41 eV (46% of the mean size) in rev-vdW-DF2, 0.50 (55%) in r²SCAN+rVV10, 0.35 (39%) in optB88-vdW and 0.16 (18%) in RPBE. On average rev-vdW-DF2 put the 7 from the gas 0.56 eV (77%) too low, the 5 splittings on the surface 0.29 eV (31%) too low and the 3 recombinations 0.28 eV (22%) too high. In rev-vdW-DF2, 29 differences between them of over 0.2 eV (0.87 on average) were 58% off, and 86% had the right sign. So rev-vdW-DF2 missed our pass mark (0.2 eV and 25%, with differences under 50% off and 85% right in sign). RPBE met it. Trends between faces are barely tested. No measured case had a halogen, a precursor or a large ligand, or was on Mo or a silicide.", "A random 162 steps were searched again on PET-MAD alone, about three times as hard and from another seed. In rev-vdW-DF2 its top was over 0.1 eV lower (about 14% of a typical barrier) in 24, and that much higher in 11. Only 10 of the lower ones were converged saddles that lead to the products, and those were at most 0.5 eV lower.", "As a test of the program alone, VASP made r²SCAN+rVV10 single points on the same structures for 1099 steps of smaller fragments without spin. Its barriers differed from our DFT code's by a mean 0.004 eV (0.6% of their mean size), and by at most 0.03."], "outcome": "The top is a saddle that was converged on DFT's forces, with a negative curvature along its mode. DFT relaxations from its two sides gave the structures before and after it. Those could stop at 0.05 eV/Å, so either may be a shelf and no true minimum.", "top_above_the_reactants_eV": {"rev-vdW-DF2": 1.11, "r²SCAN+rVV10": 1.02, "optB88-vdW": 1.24, "RPBE": 1.32, "range": "0.30 eV, 26% of their mean size (0.22 eV without RPBE)"}, "reaction_energy_eV": {"rev-vdW-DF2": -0.13, "r²SCAN+rVV10": -0.25, "optB88-vdW": -0.06, "RPBE": 0.03, "range": "0.28 eV, 238% of their mean size (0.19 eV without RPBE)", "signs": "too near zero to tell"}, "rates": {"about": "By transition-state theory, at kT/h over the highest in free energy of the top and the two sides, with no tunnelling, diffusion or count of equivalent paths. Where two fragments meet, a constant is per site, and is to be multiplied by both coverages. The adsorbate's atoms vibrate harmonically on a rigid slab, with imaginary modes and those under 50 cm⁻¹ raised to that, which understates the entropy of what is loosely bound.", "°C": [200, 300, 400], "forward": {"rev-vdW-DF2_zero_point_change_to_the_top_eV": -0.21, "rev-vdW-DF2_prefactor_over_the_top_at_300_°C_per_s": "3.3e+12", "log10_rate_constant_per_s": {"rev-vdW-DF2": [2.8, 4.5, 5.7], "r²SCAN+rVV10": [3.8, 5.3, 6.5], "optB88-vdW": [1.4, 3.4, 4.8], "RPBE": [0.6, 2.7, 4.2], "range": [3.2, 2.6, 2.3], "range_without_RPBE": [2.4, 1.9, 1.7]}}, "backward": {"rev-vdW-DF2_zero_point_change_to_the_top_eV": -0.08, "rev-vdW-DF2_prefactor_over_the_top_at_300_°C_per_s": "1.1e+13", "log10_rate_constant_per_s": {"rev-vdW-DF2": [0.6, 2.8, 4.3], "r²SCAN+rVV10": [0.3, 2.6, 4.2], "optB88-vdW": [-0.1, 2.3, 3.9], "RPBE": [0.1, 2.4, 4.0], "range": [0.7, 0.5, 0.4], "range_without_RPBE": [0.7, 0.5, 0.4]}}}, "in_rev-vdW-DF2": {"apart": {"CNH2*": "C to 2 Ir", "CNH*": "C to 2 Ir and 1 Si; N to 1 Si", "H*": "H to 1 Ir"}, "along_the_path": {"before": {"eV_against_the_top_on_the_structures_mesh": -0.8, "parting_N2–H3_Å": 1.02, "bonded": "C to 1 Ir and 1 Si"}, "top": {"eV_against_the_top_on_the_structures_mesh": 0.0, "parting_N2–H3_Å": 1.48, "bonded": "C to 1 Ir and 1 Si; H to 1 Ir"}, "after": {"eV_against_the_top_on_the_structures_mesh": -0.36, "parting_N2–H3_Å": 2.61, "bonded": "C to 1 Ir and 1 Si; H to 1 Ir"}}, "at_the_top": {"bonds_to_the_slab_Å": {"C1–Si(s)": [1.86], "C1–Ir(s)": [2.05], "H3–Ir(s)": [1.76]}, "own_bonds_Å": {"C1–N2": 1.27, "N2–H4": 1.03}, "bader_charge_e": -0.63, "bader_charges_e": {"C1": -0.07, "N2": -1.12, "H3": 0.19, "H4": 0.38}, "work_function_eV": {"clean": 4.95, "with_it": 4.72}, "d_band_centre_of_the_bonded_atoms_when_clean_eV": -2.11, "largest_move_of_a_slab_atom_Å": 0.21, "wavenumbers_cm-1": "943i 162 323 446 480 532 646 745 1083 1128 1573 3306", "structure_Å": "C1 0.00 0.00 1.07; N2 0.85 -0.55 1.83; H3 1.62 -1.45 0.93; H4 1.25 0.01 2.60; Ir(s) -0.63 -0.95 -0.63; Si(s) -0.51 1.54 0.15; Ir(s) 1.97 -1.93 -0.72"}}, "run_times": ["a search for a fragment's poses with the learned potential PET-MAD (100 atoms): 148 s on 16 vCPUs (AMD EPYC).", "a search for a step's saddles with the learned potential PET-MAD (100 atoms): 1,689 s on 16 vCPUs (Intel Xeon).", "rev-vdW-DF2 search for a saddle and its ends in our DFT code, with the learned potential PET-MAD choosing the steps (100 atoms): 862 s on 16 vCPUs (Intel Xeon).", "rev-vdW-DF2 relaxation of a slab in our DFT code (96 atoms): 55 s on 16 vCPUs (AMD EPYC).", "rev-vdW-DF2 single point on a slab in our DFT code, with a search for lower electronic states, 3 runs (96 to 100 atoms): 24 to 712 s each on 16 vCPUs (AMD EPYC, Intel Xeon).", "r²SCAN+rVV10 single point on a slab in our DFT code, with a search for lower electronic states, 2 runs (96 to 100 atoms): 126 to 128 s each on 16 vCPUs (AMD EPYC).", "optB88-vdW single point on a slab in our DFT code, with a search for lower electronic states, 2 runs (96 to 100 atoms): 24 to 302 s each on 16 vCPUs (AMD EPYC, Intel Xeon).", "RPBE single point on a slab in our DFT code, with a search for lower electronic states, 2 runs (96 to 100 atoms): 22 to 26 s each on 16 vCPUs (AMD EPYC).", "searches for saddles and their ends with a learned potential, and not DFT (100 atoms): 11 s on one shared H100.", "rev-vdW-DF2 force constants of an adsorbate by finite differences in our DFT code (100 atoms): 807 s on 16 vCPUs (AMD EPYC)."]}